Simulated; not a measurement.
{"series": "Core levels after a step on several surfaces: first BCl₃ binds at X–H and loses Cl as HCl; then the grafted group loses Cl as HCl to another X–H; and in this step the grafted group loses Cl as HCl to another X–H", "what_changes": "the surface", "about": "These values are gathered from the members' own records, and the series may have further members that aren't given here. A pair of members is compared in the methods that have both. The methods disagree on it if two put it in opposite orders, each by more than any stated margin, and it's otherwise too close to tell if one is within that margin. Signs are counted likewise. A percentage is null where the mean size is within the margin. Agreement between methods doesn't show that they're right.", "quantities": [{"quantity": "B 1s binding energy from the clean face's vacuum level, in eV", "methods_and_checks": ["Plane-wave PAW DFT in VASP 6.6.1, as the difference of total energies with and without a core hole, corrected on a surface for the hole's periodic images. Each functional takes the same structure, which r²SCAN+rVV10 in our DFT code relaxed, mostly from a learned potential's proposal. Each element's binding energies are tied to one measured line, so the functionals' agreement on their size shows little, and it's their changes between members that test them. The runs have a frozen core, and on our test molecules r²SCAN's 2p shifts of Al, Si, P and S were on average 6 to 7% larger than all-electron PySCF's, by up to 0.6 eV, and some metals' were off by as large a share or more. A small shift whose initial- and final-state parts nearly cancel can be off by a larger one. A member with unlike atoms of an element gives the sort that its note names. Unless the quantity names an element, that atom can be of another element from one member to the next, as the one that binds comes first. Outside metals each face has its own zero, its vacuum level, so a change of binding energy between faces includes that of their potentials, and spectra wouldn't show it as it stands. Members can differ in their site and coverage, and their own records have the known errors."], "members": [{"member": "amorphous SiO₂ with 4.1 OH per nm²", "note": "1s of B, bonded to 3 O of the surface; its sort is unchecked against measurements", "r²SCAN": 199.06, "HSE06": 198.99, "PBEsol": 198.99}, {"member": "hydroxylated α-Al₂O₃(0001), with 15.3 bridging OH per nm²", "note": "1s of B, bonded to 3 O of the surface; its sort is unchecked against measurements", "r²SCAN": 196.24, "HSE06": 196.13, "PBEsol": 196.21}], "agreement": {"margin": 0.1, "all methods": {"on_each_member's_sign": {"agree": 2, "disagree": 0}, "on_each_pair's_order": {"agree": 1, "disagree": 0}}, "HSE06 against r²SCAN": {"on_each_member's_sign": {"agree": 2, "disagree": 0}, "on_each_pair's_order": {"agree": 1, "disagree": 0}, "mean_difference": -0.09, "mean_absolute_difference_as_percent_of_the_mean_size": 0.0, "mean_absolute_difference_in_changes_between_members_as_percent_of_their_mean_size": 1.4}, "PBEsol against r²SCAN": {"on_each_member's_sign": {"agree": 2, "disagree": 0}, "on_each_pair's_order": {"agree": 1, "disagree": 0}, "mean_difference": -0.05, "mean_absolute_difference_as_percent_of_the_mean_size": 0.0, "mean_absolute_difference_in_changes_between_members_as_percent_of_their_mean_size": 1.4}}}, {"quantity": "shift from the substrate's own line, of a surface atom that the species has changed, in eV", "methods_and_checks": ["Plane-wave PAW DFT in VASP 6.6.1, as the difference of total energies with and without a core hole, corrected on a surface for the hole's periodic images. Each functional takes the same structure, which r²SCAN+rVV10 in our DFT code relaxed, mostly from a learned potential's proposal. Each element's binding energies are tied to one measured line, so the functionals' agreement on their size shows little, and it's their changes between members that test them. The runs have a frozen core, and on our test molecules r²SCAN's 2p shifts of Al, Si, P and S were on average 6 to 7% larger than all-electron PySCF's, by up to 0.6 eV, and some metals' were off by as large a share or more. A small shift whose initial- and final-state parts nearly cancel can be off by a larger one. A member with unlike atoms of an element gives the sort that its note names. Unless the quantity names an element, that atom can be of another element from one member to the next, as the one that binds comes first. Outside metals each face has its own zero, its vacuum level, so a change of binding energy between faces includes that of their potentials, and spectra wouldn't show it as it stands. Members can differ in their site and coverage, and their own records have the known errors."], "members": [{"member": "amorphous SiO₂ with 4.1 OH per nm²", "note": "1s of surface O bonded to Si, and to B of the species; its sort is unchecked against measurements", "r²SCAN": 0.02, "HSE06": 0.08, "PBEsol": 0.07}, {"member": "hydroxylated α-Al₂O₃(0001), with 15.3 bridging OH per nm²", "note": "1s of surface O bonded to 2 Al, and to B of the species; its sort is unchecked against measurements", "r²SCAN": 0.96, "HSE06": 0.97, "PBEsol": 0.93}], "agreement": {"margin": 0.1, "all methods": {"on_each_member's_sign": {"agree": 1, "disagree": 0, "too_close_to_tell": 1}, "on_each_pair's_order": {"agree": 1, "disagree": 0}}, "HSE06 against r²SCAN": {"on_each_member's_sign": {"agree": 1, "disagree": 0, "too_close_to_tell": 1}, "on_each_pair's_order": {"agree": 1, "disagree": 0}, "mean_difference": 0.035, "mean_absolute_difference_as_percent_of_the_mean_size": 7.1, "mean_absolute_difference_in_changes_between_members_as_percent_of_their_mean_size": 5.3}, "PBEsol against r²SCAN": {"on_each_member's_sign": {"agree": 1, "disagree": 0, "too_close_to_tell": 1}, "on_each_pair's_order": {"agree": 1, "disagree": 0}, "mean_difference": 0.01, "mean_absolute_difference_as_percent_of_the_mean_size": 8.2, "mean_absolute_difference_in_changes_between_members_as_percent_of_their_mean_size": 8.5}}}]}